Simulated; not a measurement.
{"series": "Core levels after adsorption of BCl3 on Si(100)", "what_changes": "how the surface is ended", "about": "These values are gathered from the members' own records, and the series may have further members that aren't given here. A pair of members is compared in the methods that have both. The methods disagree on it if two put it in opposite orders, each by more than any stated margin, and it's otherwise too close to tell if one is within that margin. Signs are counted likewise. A percentage is null where the mean size is within the margin. Agreement between methods doesn't show that they're right.", "quantities": [{"quantity": "B 1s binding energy from the clean face's vacuum level, in eV", "methods_and_checks": ["Plane-wave PAW DFT in VASP 6.6.1, as the difference of total energies with and without a core hole, corrected on a surface for the hole's periodic images. Each functional takes the same structure, which r²SCAN+rVV10 in our DFT code relaxed, mostly from a learned potential's proposal. Each element's binding energies are tied to one measured line, so the functionals' agreement on their size shows little, and it's their changes between members that test them. The runs have a frozen core, and on our test molecules r²SCAN's 2p shifts of Al, Si, P and S were on average 6 to 7% larger than all-electron PySCF's, by up to 0.6 eV, and some metals' were off by as large a share or more. A small shift whose initial- and final-state parts nearly cancel can be off by a larger one. A member with unlike atoms of an element gives the sort that its note names. Unless the quantity names an element, that atom can be of another element from one member to the next, as the one that binds comes first. Outside metals each face has its own zero, its vacuum level, so a change of binding energy between faces includes that of their potentials, and spectra wouldn't show it as it stands. Members can differ in their site and coverage, and their own records have the known errors."], "members": [{"member": "Si(100)-(2×1), with one NH₂ and one H on each dimer, and every NH₂ on the same side of the row", "note": "1s of B in BCl3, bonded to 3 Cl, and to N of the surface; its sort is unchecked against measurements", "r²SCAN": 196.89, "HSE06": 196.81, "PBEsol": 196.9}, {"member": "Si(100)-(2×1), with one OH and one H on each dimer, and every OH on the same side of the row", "note": "1s of B in BCl3, bonded to 3 Cl, and to O of the surface; its sort is unchecked against measurements", "r²SCAN": 197.63, "HSE06": 197.55, "PBEsol": 197.61}], "agreement": {"margin": 0.1, "all methods": {"on_each_member's_sign": {"agree": 2, "disagree": 0}, "on_each_pair's_order": {"agree": 1, "disagree": 0}}, "HSE06 against r²SCAN": {"on_each_member's_sign": {"agree": 2, "disagree": 0}, "on_each_pair's_order": {"agree": 1, "disagree": 0}, "mean_difference": -0.08, "mean_absolute_difference_as_percent_of_the_mean_size": 0.0, "mean_absolute_difference_in_changes_between_members_as_percent_of_their_mean_size": 0.0}, "PBEsol against r²SCAN": {"on_each_member's_sign": {"agree": 2, "disagree": 0}, "on_each_pair's_order": {"agree": 1, "disagree": 0}, "mean_difference": -0.005, "mean_absolute_difference_as_percent_of_the_mean_size": 0.0, "mean_absolute_difference_in_changes_between_members_as_percent_of_their_mean_size": 4.1}}}, {"quantity": "shift from free BCl3's B bonded to 3 Cl, in eV", "methods_and_checks": ["Plane-wave PAW DFT in VASP 6.6.1, as the difference of total energies with and without a core hole, corrected on a surface for the hole's periodic images. Each functional takes the same structure, which r²SCAN+rVV10 in our DFT code relaxed, mostly from a learned potential's proposal. Each element's binding energies are tied to one measured line, so the functionals' agreement on their size shows little, and it's their changes between members that test them. The runs have a frozen core, and on our test molecules r²SCAN's 2p shifts of Al, Si, P and S were on average 6 to 7% larger than all-electron PySCF's, by up to 0.6 eV, and some metals' were off by as large a share or more. A small shift whose initial- and final-state parts nearly cancel can be off by a larger one. A member with unlike atoms of an element gives the sort that its note names. Unless the quantity names an element, that atom can be of another element from one member to the next, as the one that binds comes first. Outside metals each face has its own zero, its vacuum level, so a change of binding energy between faces includes that of their potentials, and spectra wouldn't show it as it stands. Members can differ in their site and coverage, and their own records have the known errors."], "members": [{"member": "Si(100)-(2×1), with one NH₂ and one H on each dimer, and every NH₂ on the same side of the row", "note": "1s of B in BCl3, bonded to 3 Cl, and to N of the surface; counted from free BCl3's B bonded to 3 Cl; its sort is unchecked against measurements", "r²SCAN": -3.09, "HSE06": -3.17, "PBEsol": -3.08}, {"member": "Si(100)-(2×1), with one OH and one H on each dimer, and every OH on the same side of the row", "note": "1s of B in BCl3, bonded to 3 Cl, and to O of the surface; counted from free BCl3's B bonded to 3 Cl; its sort is unchecked against measurements", "r²SCAN": -2.35, "HSE06": -2.43, "PBEsol": -2.37}], "agreement": {"margin": 0.1, "all methods": {"on_each_member's_sign": {"agree": 2, "disagree": 0}, "on_each_pair's_order": {"agree": 1, "disagree": 0}}, "HSE06 against r²SCAN": {"on_each_member's_sign": {"agree": 2, "disagree": 0}, "on_each_pair's_order": {"agree": 1, "disagree": 0}, "mean_difference": -0.08, "mean_absolute_difference_as_percent_of_the_mean_size": 2.9, "mean_absolute_difference_in_changes_between_members_as_percent_of_their_mean_size": 0.0}, "PBEsol against r²SCAN": {"on_each_member's_sign": {"agree": 2, "disagree": 0}, "on_each_pair's_order": {"agree": 1, "disagree": 0}, "mean_difference": -0.005, "mean_absolute_difference_as_percent_of_the_mean_size": 0.6, "mean_absolute_difference_in_changes_between_members_as_percent_of_their_mean_size": 4.1}}}, {"quantity": "Cl 2p3/2 binding energy from the clean face's vacuum level, in eV", "methods_and_checks": ["Plane-wave PAW DFT in VASP 6.6.1, as the difference of total energies with and without a core hole, corrected on a surface for the hole's periodic images. Each functional takes the same structure, which r²SCAN+rVV10 in our DFT code relaxed, mostly from a learned potential's proposal. Each element's binding energies are tied to one measured line, so the functionals' agreement on their size shows little, and it's their changes between members that test them. The runs have a frozen core, and on our test molecules r²SCAN's 2p shifts of Al, Si, P and S were on average 6 to 7% larger than all-electron PySCF's, by up to 0.6 eV, and some metals' were off by as large a share or more. A small shift whose initial- and final-state parts nearly cancel can be off by a larger one. A member with unlike atoms of an element gives the sort that its note names. Unless the quantity names an element, that atom can be of another element from one member to the next, as the one that binds comes first. Outside metals each face has its own zero, its vacuum level, so a change of binding energy between faces includes that of their potentials, and spectra wouldn't show it as it stands. Members can differ in their site and coverage, and their own records have the known errors."], "members": [{"member": "Si(100)-(2×1), with one NH₂ and one H on each dimer, and every NH₂ on the same side of the row", "note": "2p3/2 of Cl in BCl3, bonded to B; its sort is unchecked against measurements", "r²SCAN": 203.46, "HSE06": 203.45, "PBEsol": 203.44}, {"member": "Si(100)-(2×1), with one OH and one H on each dimer, and every OH on the same side of the row", "note": "2p3/2 of Cl in BCl3, bonded to B; its sort is unchecked against measurements", "r²SCAN": 203.53, "HSE06": 203.53, "PBEsol": 203.52}], "agreement": {"margin": 0.1, "all methods": {"on_each_member's_sign": {"agree": 2, "disagree": 0}, "on_each_pair's_order": {"agree": 0, "disagree": 0, "too_close_to_tell": 1}}, "HSE06 against r²SCAN": {"on_each_member's_sign": {"agree": 2, "disagree": 0}, "on_each_pair's_order": {"agree": 0, "disagree": 0, "too_close_to_tell": 1}, "mean_difference": -0.005, "mean_absolute_difference_as_percent_of_the_mean_size": 0.0, "mean_absolute_difference_in_changes_between_members_as_percent_of_their_mean_size": null}, "PBEsol against r²SCAN": {"on_each_member's_sign": {"agree": 2, "disagree": 0}, "on_each_pair's_order": {"agree": 0, "disagree": 0, "too_close_to_tell": 1}, "mean_difference": -0.015, "mean_absolute_difference_as_percent_of_the_mean_size": 0.0, "mean_absolute_difference_in_changes_between_members_as_percent_of_their_mean_size": null}}}, {"quantity": "shift from free BCl3's Cl bonded to B, in eV", "methods_and_checks": ["Plane-wave PAW DFT in VASP 6.6.1, as the difference of total energies with and without a core hole, corrected on a surface for the hole's periodic images. Each functional takes the same structure, which r²SCAN+rVV10 in our DFT code relaxed, mostly from a learned potential's proposal. Each element's binding energies are tied to one measured line, so the functionals' agreement on their size shows little, and it's their changes between members that test them. The runs have a frozen core, and on our test molecules r²SCAN's 2p shifts of Al, Si, P and S were on average 6 to 7% larger than all-electron PySCF's, by up to 0.6 eV, and some metals' were off by as large a share or more. A small shift whose initial- and final-state parts nearly cancel can be off by a larger one. A member with unlike atoms of an element gives the sort that its note names. Unless the quantity names an element, that atom can be of another element from one member to the next, as the one that binds comes first. Outside metals each face has its own zero, its vacuum level, so a change of binding energy between faces includes that of their potentials, and spectra wouldn't show it as it stands. Members can differ in their site and coverage, and their own records have the known errors."], "members": [{"member": "Si(100)-(2×1), with one NH₂ and one H on each dimer, and every NH₂ on the same side of the row", "note": "2p3/2 of Cl in BCl3, bonded to B; counted from free BCl3's Cl bonded to B; its sort is unchecked against measurements", "r²SCAN": -3.42, "HSE06": -3.44, "PBEsol": -3.42}, {"member": "Si(100)-(2×1), with one OH and one H on each dimer, and every OH on the same side of the row", "note": "2p3/2 of Cl in BCl3, bonded to B; counted from free BCl3's Cl bonded to B; its sort is unchecked against measurements", "r²SCAN": -3.34, "HSE06": -3.36, "PBEsol": -3.34}], "agreement": {"margin": 0.1, "all methods": {"on_each_member's_sign": {"agree": 2, "disagree": 0}, "on_each_pair's_order": {"agree": 0, "disagree": 0, "too_close_to_tell": 1}}, "HSE06 against r²SCAN": {"on_each_member's_sign": {"agree": 2, "disagree": 0}, "on_each_pair's_order": {"agree": 0, "disagree": 0, "too_close_to_tell": 1}, "mean_difference": -0.02, "mean_absolute_difference_as_percent_of_the_mean_size": 0.6, "mean_absolute_difference_in_changes_between_members_as_percent_of_their_mean_size": null}, "PBEsol against r²SCAN": {"on_each_member's_sign": {"agree": 2, "disagree": 0}, "on_each_pair's_order": {"agree": 0, "disagree": 0, "too_close_to_tell": 1}, "mean_difference": 0.0, "mean_absolute_difference_as_percent_of_the_mean_size": 0.0, "mean_absolute_difference_in_changes_between_members_as_percent_of_their_mean_size": null}}}]}